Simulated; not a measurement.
{"material": "amorphous Ge₄₄Se₃₂Te₂₄", "family": "selector and phase-change alloys", "design": {"base": "Ge", "second": "Te", "second_percent": 24, "third": "Se", "third_percent": 32, "fourth": null, "fourth_percent": 0}, "nominal_atomic_percent": {"Ge": 44.0, "Se": 32.0, "Te": 24.0}, "method": "One cell of this glass, which learned potentials quenched from the melt and DFT then relaxed. One cell's values scatter about the glass's. The melts were cooled under a load, which was chosen to bring six trial glasses near their measured densities. So fast a quench leaves more disorder than a real glass has, and the composition may really crystallise or unmix. VASP then calculated the cells in r²SCAN+rVV10 at one k-point, without spin. A cell counts as relaxed if no force is over 0.15 eV/Å. A learned potential proposes how the ions follow a strain or a field, and directions in which it slides are pinned. That can leave one cell's modulus a fifth too high. The moduli are Voigt's averages, an upper bound. Neighbours are counted within 0.4 Å of the sum of their covalent radii but not across four-membered rings, and their means are over the atoms. The mean bond length averages each kind of bond's median. The formation energy is from the elements' crystals and molecules, whose runs had their own cutoff and k-meshes, with no correction. The electrons' responses are plain r²SCAN's. The spectrum is of independent electrons on a finer mesh, with the empty bands raised by HSE06's shift. Tauc's line is fitted where α is 100,000 to 400,000 per cm. The index is at 1550 nm, from that spectrum alone. The index leaves out the defects' absorption, below the Tauc gap or under 0.25 eV in r²SCAN. A nearly gapless cell's index can be a fifth from the others'.", "check_against_measurements": {"summary": "Against measurements on chalcogenide films and glasses, this method's mean error, and its root-mean-square error in a change, were: density 3% low and 4% (32 cases, and 1 with no value); Young's modulus 14% low and 20% (32 cases); index 7% high and 11% (18 cases); dielectric constant κ 4% high and 24% (8 cases, and 2 with no value); Tauc gap 22% low and 29% (27 cases). Over amorphous materials of all sorts, they were 1% high and 2% for 50 bond lengths, and 1% high and 13% for 53 coordination numbers. Between like materials the Tauc gap did no better than predicting no change. There were too few cases to judge dielectric constant κ. No formation energy or thermal conductivity was compared.", "properties": {"density": {"bar": "met", "least_change_taken_as_resolved": "10%"}, "Young's modulus": {"bar": "missed, with an error in a change of 20%, against a bar of 13% and 44% for predicting no change", "least_change_taken_as_resolved": "22%"}, "refractive index": {"bar": "missed, with an error in a change of 11%, against a bar of 3.5% and 22% for predicting no change", "least_change_taken_as_resolved": "13%"}, "mean bond length": {"bar": "missed, with an error in a change of 2.7% among films, against a bar of 2% and 22% for predicting no change", "least_change_taken_as_resolved": "4%"}, "mean coordination number": {"bar": "missed, with an error in a change of 13% (15% among films), against a bar of 10% and 69% for predicting no change", "least_change_taken_as_resolved": "17%"}}, "failed": {"Tauc gap, between like materials": "an error in a change of 29%, against a bar of 9% and 24% for predicting no change"}}, "atoms_in_the_cell": {"Ge": 44, "Se": 32, "Te": 24}, "density_g_per_cm3": 5.124, "youngs_modulus_gpa": 26.15, "mean_coordination": 2.9, "mean_bond_length_angstrom": 2.59, "formation_energy_ev_per_atom": -0.061, "bulk_modulus_gpa": 23.029, "shear_modulus_gpa": 9.975, "failures": [], "structure_from_the_learned_potential": {"cubic_cell_side_angstrom": 14.154, "positions_angstrom": {"Ge": [[9.28, 1.828, 7.217], [6.727, 10.728, 4.785], [4.482, 4.476, 12.767], [4.73, 2.712, 9.508], [11.616, 4.462, 1.775], [1.874, 7.583, 8.916], [8.532, 4.81, 5.182], [6.504, 13.248, 7.885], [5.178, 7.674, 1.928], [9.019, 9.498, 12.069], [12.024, 0.948, 10.026], [10.405, 12.707, 13.616], [5.494, 11.371, 12.504], [13.983, 1.91, 7.1], [1.441, 3.43, 3.784], [1.834, 6.933, 0.558], [2.907, 14.091, 12.236], [13.308, 4.604, 13.956], [8.578, 1.866, 3.574], [11.736, 10.742, 3.514], [3.447, 13.293, 9.867], [8.495, 9.305, 1.408], [7.389, 0.821, 1.127], [1.328, 10.337, 11.388], [6.68, 10.992, 0.834], [9.872, 12.223, 9.776], [13.118, 8.068, 6.193], [3.085, 2.455, 2.085], [13.674, 9.964, 1.928], [6.517, 1.677, 10.859], [13.873, 14.033, 3.718], [9.125, 7.885, 8.736], [3.273, 12.954, 4.456], [7.162, 6.137, 11.137], [1.027, 5.501, 6.615], [1.081, 13.412, 1.774], [10.728, 2.644, 12.986], [6.943, 9.137, 8.212], [4.01, 10.037, 8.543], [5.87, 2.393, 5.763], [1.792, 7.04, 2.978], [5.113, 4.711, 7.879], [9.144, 7.217, 4.529], [13.901, 4.309, 9.763]], "Se": [[5.26, 9.996, 2.638], [4.891, 3.386, 0.872], [6.838, 3.721, 3.762], [5.413, 11.849, 9.782], [13.511, 2.217, 3.91], [12.802, 4.126, 7.636], [6.994, 3.796, 12.147], [3.109, 8.649, 10.701], [4.552, 11.607, 5.94], [7.844, 12.739, 2.049], [9.424, 9.936, 3.576], [8.094, 0.477, 9.466], [9.399, 6.15, 10.403], [1.951, 5.15, 9.125], [2.987, 12.116, 2.242], [5.452, 6.5, 9.535], [13.926, 11.931, 0.485], [2.978, 11.537, 12.938], [1.731, 1.21, 0.559], [9.225, 0.765, 13.399], [7.68, 0.583, 5.6], [0.142, 5.455, 3.642], [10.281, 3.118, 4.898], [3.256, 2.783, 11.388], [2.363, 3.467, 5.967], [3.973, 7.727, 14.005], [12.964, 2.193, 13.567], [6.878, 8.455, 12.085], [1.612, 4.627, 0.031], [10.634, 2.809, 10.574], [8.508, 11.857, 12.035], [9.878, 4.519, 14.1]], "Te": [[1.64, 11.662, 8.932], [11.696, 0.098, 7.595], [7.8, 4.243, 7.663], [4.088, 6.18, 3.73], [10.716, 9.53, 10.074], [12.237, 13.011, 11.56], [1.224, 9.362, 3.9], [3.82, 0.861, 7.906], [4.646, 0.921, 3.637], [13.896, 8.255, 13.964], [1.007, 13.08, 5.743], [12.266, 10.604, 6.034], [12.989, 5.899, 11.625], [10.653, 6.905, 6.833], [5.568, 0.007, 12.888], [6.622, 8.146, 5.769], [11.344, 6.948, 2.798], [0.366, 1.748, 10.022], [8.422, 11.3, 7.376], [3.136, 7.653, 6.688], [10.519, 8.798, 14.035], [7.616, 6.845, 1.733], [11.404, 13.356, 3.275], [13.62, 8.421, 8.895]]}}, "structure_relaxed_by_dft": {"cubic_cell_side_angstrom": 14.173, "positions_angstrom": {"Ge": [[9.865, 1.945, 6.898], [6.857, 10.718, 5.001], [4.431, 4.502, 12.975], [4.563, 2.844, 9.504], [11.84, 4.698, 1.763], [1.833, 7.561, 8.856], [8.35, 4.803, 5.412], [6.654, 13.539, 8.049], [5.188, 7.73, 2.037], [9.034, 9.54, 12.194], [12.075, 1.042, 10.099], [10.413, 12.777, 13.83], [5.398, 11.613, 12.239], [0.041, 1.716, 7.086], [1.534, 3.279, 3.651], [1.922, 6.973, 0.574], [2.745, 0.097, 12.119], [13.452, 4.764, 13.964], [8.673, 1.982, 3.493], [11.62, 10.825, 3.704], [3.253, 13.478, 9.74], [8.448, 9.312, 1.49], [7.519, 0.85, 1.275], [1.252, 10.355, 11.237], [6.667, 11.042, 0.846], [9.953, 12.288, 10.022], [12.971, 8.055, 5.977], [3.145, 2.118, 2.088], [13.22, 9.498, 2.16], [6.408, 1.733, 10.786], [13.85, 13.89, 3.569], [9.131, 7.999, 8.798], [3.123, 12.735, 4.396], [7.216, 6.102, 11.067], [0.98, 5.403, 6.454], [0.943, 13.108, 1.639], [10.824, 2.763, 13.044], [6.875, 9.229, 8.434], [3.799, 10.213, 8.228], [6.328, 1.836, 6.096], [1.749, 6.962, 3.007], [5.135, 4.752, 7.875], [9.085, 7.247, 4.672], [13.645, 4.494, 9.486]], "Se": [[5.407, 10.016, 2.817], [4.895, 3.216, 0.945], [6.743, 3.472, 4.014], [5.313, 12.138, 9.68], [13.611, 2.045, 3.946], [13.04, 4.016, 7.046], [6.986, 3.864, 12.198], [3.019, 8.66, 10.609], [4.544, 11.721, 6.03], [8.072, 12.744, 2.016], [9.318, 9.911, 3.728], [8.196, 0.492, 9.719], [9.411, 6.095, 10.289], [1.887, 5.144, 8.952], [2.794, 11.756, 2.229], [5.481, 6.521, 9.533], [13.73, 11.643, 0.467], [2.914, 11.642, 12.687], [1.798, 0.925, 0.511], [9.327, 0.894, 13.557], [8.439, 0.419, 5.448], [0.147, 5.26, 3.481], [10.343, 3.411, 4.734], [3.18, 2.915, 11.464], [2.589, 3.605, 5.747], [4.01, 7.919, 14.123], [13.091, 2.362, 13.541], [6.923, 8.359, 12.123], [1.716, 4.645, 0.104], [10.612, 2.881, 10.638], [8.495, 11.91, 12.13], [9.968, 4.629, 0.016]], "Te": [[1.514, 11.74, 8.771], [11.857, 0.07, 7.617], [7.69, 3.734, 7.844], [4.083, 6.109, 3.714], [10.795, 9.561, 10.242], [12.278, 13.183, 11.73], [1.004, 9.179, 4.087], [3.522, 1.087, 7.858], [4.611, 0.647, 3.729], [0.051, 8.332, 13.569], [0.811, 12.78, 5.624], [12.028, 10.556, 6.254], [13.327, 6.297, 11.775], [10.572, 6.791, 6.954], [5.441, 0.195, 12.841], [6.667, 8.103, 5.946], [11.605, 7.224, 2.85], [0.341, 1.91, 9.964], [8.359, 11.433, 7.579], [3.017, 8.09, 6.62], [10.551, 8.905, 0.012], [7.582, 6.823, 1.768], [11.323, 13.402, 3.202], [13.532, 8.174, 8.733]]}}, "run_times": ["melt and quench on a learned NEP in LAMMPS, and an anneal on PET-MAD-S 1.6, 6 runs (100 atoms): 1,082 to 1,120 s each on 4 vCPUs (AMD EPYC).", "r²SCAN+rVV10 relaxation in VASP, 6 runs (100 atoms): 569 to 3,362 s each on 16 vCPUs (AMD EPYC, Intel Xeon).", "r²SCAN response to a field in VASP, 3 runs (100 atoms): 2,907 to 3,336 s each on 16 vCPUs (AMD EPYC).", "r²SCAN+rVV10 force constants in VASP, 3 runs (100 atoms): 635 to 960 s each on 16 vCPUs (AMD EPYC).", "r²SCAN+rVV10 elastic constants in VASP, 6 runs (100 atoms): 780 to 1,973 s each on 16 vCPUs (AMD EPYC, Intel Xeon).", "HSE06 levels in VASP, 4 runs (100 atoms): 183 to 354 s each on 16 vCPUs (AMD EPYC, Intel Xeon).", "r²SCAN optical spectrum in VASP, 4 runs (100 atoms): 485 to 912 s each on 16 vCPUs (AMD EPYC).", "r²SCAN response to a field in VASP, with no result: 156 s on 16 vCPUs (AMD EPYC)."]}